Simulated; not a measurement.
{"formula": "Sr3SbCl3", "space_group": "Pm-3m", "property": "relaxed structure and formation energy", "method": {"name": "r²SCAN+rVV10", "program": "dft"}, "notes": ["A learned potential took the relaxation's first steps, and DFT finished it. No distortion of lower symmetry was looked for, except any that an order of spins or orbitals brings, so the crystal may be unstable against one.", "The values with spin–orbit coupling rest on a further run, with no atom moved. All the others leave it out.", "The hull is built from a list of measured and predicted phases of these elements, in the same method. Most of those were relaxed by a learned potential and then loosely by DFT, which in a few left the potential's cell as it was.", "The formation energy is relative to fcc Sr (ferromagnetic in r²SCAN+rVV10, unlike the real metal; the moments lower that metal by about 8 meV per Sr atom), rhombohedral Sb and Cl₂ molecules.", "Our list of phases has no other structure of this formula, so none was compared.", "The gap in r²SCAN+rVV10 is typically 20 to 30% too narrow, by our tests.", "With spin–orbit coupling a gap in r²SCAN+rVV10 is usually too narrow, so it needn't be nearer the real one than the gap without."], "structure": {"cell": {"a": 6.249}, "sites": [["Sr", "3c", 0, 0.5, 0.5], ["Sb", "1b", 0.5, 0.5, 0.5], ["Cl", "3d", 0.5, 0, 0]], "relaxed_in": "r²SCAN+rVV10", "before_relaxation": {"source": "a calculated one from the Alexandria database", "space_group": "Pm-3m", "cell": {"a": 6.325}, "sites": [["Sr", "3c", 0, 0.5, 0.5], ["Sb", "1b", 0.5, 0.5, 0.5], ["Cl", "3d", 0.5, 0, 0]]}}, "values": {"formation_energy_eV_per_atom": -2.26, "energy_above_hull_meV_per_atom": 107, "cohesive_energy_eV_per_atom": 4.05, "band_gap_eV": 1.95, "gap_is_direct": true, "least_direct_gap_eV": 1.95, "density_g_per_cm3": 3.34, "volume_Å3_per_atom": 34.87, "magnetic_order": "none", "formation_energy_with_spin_orbit_eV_per_atom": -2.26, "band_gap_with_spin_orbit_eV": 1.8, "least_direct_gap_with_spin_orbit_eV": 1.8, "dimensions_of_bonding": 3, "is_polar": false, "nearest_neighbours_Å": {"Sr–Cl": 3.12, "Sr–Sb": 3.12}, "neighbours": {"Sr": "2 Sb at 3.12 Å and 4 Cl at 3.12 Å", "Sb": "6 Sr at 3.12 Å [octahedron]", "Cl": "4 Sr at 3.12 Å"}, "lowest_mixture_of_other_formulas": [{"formula": "SrCl2", "space_group": "Pnma", "share_of_atoms": 0.571, "formation_energy_eV_per_atom": -2.932, "structure_is_by_analogy": true}, {"formula": "Sr5Sb3Cl", "space_group": "P6_3/mcm", "share_of_atoms": 0.429, "formation_energy_eV_per_atom": -1.613, "structure_is_from": "our own calculations"}], "energy_above_that_mixture_meV_per_atom": 107}, "notes_on_the_results": {"notes": ["Through its 4 Cl, Sr shares corners with 12 Sr (Sr–Cl–Sr 90 to 180°). That count leaves out Sb.", "The SrCl₂ in the mixture lies 9 meV per atom below a measured form, which is in space group Fm-3m (COD 1541509).", "No moments survive from a start with parallel spins.", "The band gap is direct, at Γ."], "on_the_method": {"known_error": "On compounds with a large volume per atom in our tests, it missed measured formation enthalpies by 0.06 eV per atom and volumes by 1.7% on average. Its competing phases and elements may have used any of our builds. Put on one zero, their energies agreed within 0.13 meV per atom in nine of ten, but about one magnetic run in fifty ended in another state."}}, "run_times": {"relaxation_and_ground_state": ["The learned potential PET-MAD, first guess at the structure, which DFT may not use (7 atoms): 16 s on 4 vCPUs (AMD EPYC).", "r²SCAN+rVV10 single point, 3 runs (7 atoms): from 7 s (32 k-points) to 11 s (54 k-points, spin-polarised) on 4 vCPUs (Intel Xeon), summing to 26 s.", "r²SCAN+rVV10 relaxation (7 atoms, 54 k-points, 4 steps): 10 s on 4 vCPUs (Intel Xeon).", "r²SCAN+rVV10 single point with band energies, 2 runs (7 atoms, 54 k-points): 9 s (bands at 19 k-points) and 10 s (bands at 2 k-points) on 4 vCPUs (Intel Xeon).", "r²SCAN+rVV10+SOC single point with band energies (7 atoms, 32 k-points, bands at 6 k-points): 15 s on 4 vCPUs (Intel Xeon).", "r²SCAN+rVV10+SOC single point with band energies (7 atoms, 32 k-points, with a search for the band edges over many further k-points): 5 s on 16 vCPUs (Intel Xeon).", "Together these used 7.1 vCPU-minutes."]}}